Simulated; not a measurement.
{"formula": "Zr4Se5S", "space_group": "C2/m", "property": "electric field gradients and quadrupole couplings", "method": {"name": "r²SCAN", "program": "dft", "known_error": "In our tests on 74 crystals, 83 quadrupole couplings of various elements lay typically 10% from the measured ones, and within 25% four times in five, though small ones can be far off."}, "notes": ["The gradients are for atoms at rest. Vzz is the tensor's principal value of largest size. A coupling is the size of eQVzz/h, for the isotope's tabulated quadrupole moment Q (Stone, IAEA, INDC(NDS)-0833, 2021). A site's number counts its element's sites in the structure's order."], "caution": "Some of these results are doubtful; see the notes after them.", "values": {"sites": {"Zr1": {"Vzz_1e21_V_per_m2": 4.94, "asymmetry": 0.18, "isotope": "91Zr", "quadrupole_coupling_size_MHz": 21.0, "highest_NQR_line_MHz": 6.27}, "Zr2": {"Vzz_1e21_V_per_m2": -4.4, "asymmetry": 0.26, "isotope": "91Zr", "quadrupole_coupling_size_MHz": 18.7, "highest_NQR_line_MHz": 5.55}, "Se1": {"Vzz_1e21_V_per_m2": -17.6, "asymmetry": 0.19}, "Se2": {"Vzz_1e21_V_per_m2": 4.96, "asymmetry": 0.27}, "Se3": {"Vzz_1e21_V_per_m2": 1.47, "asymmetry": 0.33}, "S": {"Vzz_1e21_V_per_m2": -0.59, "asymmetry": 0.41, "Vzz_axis": "at 14° to its shortest bond (to Zr)", "isotope": "33S", "quadrupole_coupling_size_MHz": 0.99, "highest_NQR_line_MHz": 0.508}}}, "structure": {"cell": {"a": 16.512, "b": 3.777, "c": 7.512, "beta": 102.34}, "sites": [["Zr", "4i", 0.1565, 0, 0.5796], ["Zr", "4i", 0.5001, 0, 0.7293], ["Se", "2a", 0, 0, 0], ["Se", "4i", 0.3291, 0, 0.6763], ["Se", "4i", 0.3345, 0, 0.166], ["S", "2c", 0, 0, 0.5]], "relaxed_in": "r²SCAN", "starting_structure": "a calculated one from the Alexandria database"}, "ground_state": {"method": "r²SCAN", "program": "dft", "energy_above_hull_meV_per_atom": 48, "magnetic_order": "none"}, "notes_on_the_results": {"notes": ["At S, a coarser mesh of k-points changes the gradient by 10%.", "By Löwdin's projections, S's p orbital along the axis of Vzz holds 1.51 electrons, and the two across it 1.51 each on average. These counts move charge from anions to cations, so they compare only between sites with like neighbours, and to about 0.03 electron. In our tests an imbalance of under 0.2 electron followed the gradient poorly.", "At Zr1, Zr2, Se1, Se2 and Se3, a coarser mesh of k-points may change the gradient by up to a quarter, or by 0.04 × 10²¹ V/m² where it is small."]}, "run_times": {"this_property": ["r²SCAN single point with electric field gradients, 2 runs (10 atoms): 24 s (972 k-points) and 31 s (1,728 k-points) on 16 vCPUs (AMD EPYC).", "r²SCAN single point (10 atoms, 450 k-points): 20 s on 16 vCPUs (AMD EPYC).", "Together these used 20 vCPU-minutes."]}}